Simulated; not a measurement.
{"formula": "Ca3AsBr3", "space_group": "Pm-3m", "property": "surface energy and band edges", "of": {"face": "(1 1 0)", "termination": "half a plane of Ca2Br2, with CaAsBr at 2.08 Å beneath it as cut"}, "method": {"name": "r²SCAN+rVV10 on a slab, with HSE06 for the band edges that are marked so", "program": "dft", "known_error": "In our tests on ten faces, ionisation energies were on average 0.4 eV off in HSE06 and 0.8 in r²SCAN, and up to 1.1 and 1.7 too low (MgO), and seven faces' affinities 0.3 and 0.4 eV off on average, and up to 0.9 and 1.2; the surface energy is untested."}, "notes": ["The cut leaves half of one plane on each side, and a face that ends in a whole plane can have very different values.", "The cut breaks 8.2 Ca–Br (2.94 Å) and 4.1 Ca–As (2.94 Å) bonds per nm², for the two new faces together.", "The slab is bare and stoichiometric. A learned potential (PET-OMat) chose its cut and starting positions, from which r²SCAN+rVV10 relaxed it, with its middle held. A reconstruction may have been missed.", "The remaining notes are on the crystal's structure and ground state.", "The gap in r²SCAN+rVV10 is typically 20 to 30% too narrow, by our tests."], "structure": {"cell": {"a": 5.889}, "sites": [["Ca", "3c", 0, 0.5, 0.5], ["As", "1b", 0.5, 0.5, 0.5], ["Br", "3d", 0.5, 0, 0]], "relaxed_in": "r²SCAN+rVV10", "starting_structure": "a calculated one from the Materials Project", "slab": {"atoms": 42, "thickness_A": 25.0, "surface_cell": {"a": 5.89, "b": 8.33, "gamma": 90.0}}}, "values": {"surface_energy_J_per_m2": 0.63, "ionisation_energy_eV": 3.51, "electron_affinity_eV": 1.56, "ionisation_energy_hse06_eV": 3.76, "electron_affinity_hse06_eV": 1.27, "gap_at_face_eV": 1.95, "tensile_surface_stress_averaged_over_directions_N_per_m": 0.4, "outer_atoms_move_out_from_slab_middle_A": {"Ca": -0.3, "Br": 0.28}}, "ground_state": {"method": "r²SCAN+rVV10", "program": "dft", "energy_above_hull_meV_per_atom": 0, "magnetic_order": "none"}, "run_times": {"this_property": ["The learned potential PET-OMat, first guess at the structure, which DFT may not use (7 atoms): 8 s on 4 vCPUs (AMD EPYC).", "The learned potential PET-OMat, screening and relaxations of candidate slabs, 3 runs (at most 128 atoms): from 49 s (1 face) to 3.5 min (7 faces) on 16 vCPUs (AMD EPYC), summing to 5.3 min.", "r²SCAN+rVV10 single point, 8 runs: from 7 s (7 atoms, 104 k-points) to 45 s (28 atoms, 6 k-points, cell with vacuum) on 4 vCPUs (AMD EPYC), summing to 3.3 min.", "r²SCAN+rVV10 single point, 8 runs (cell with vacuum): from 14 s (28 atoms, 12 k-points) to 71 s (63 atoms, 8 k-points) on 16 vCPUs, summing to 5.6 min.", "r²SCAN+rVV10 relaxation in a fixed cell, 7 runs (cell with vacuum): from 12 s (21 atoms, 9 k-points, 4 steps) to 51 s (63 atoms, 3 k-points, 5 steps) on 16 vCPUs (AMD EPYC), summing to 3.4 min.", "r²SCAN+rVV10 single point with band energies, 3 runs (cell with vacuum): from 25 s (28 atoms, 16 k-points, bands at 17 k-points) to 2.2 min (63 atoms, 8 k-points, bands at 13 k-points) on 16 vCPUs (AMD EPYC), summing to 3.7 min.", "r²SCAN+rVV10 single point with band energies, 2 runs (7 atoms, bands at 1 k-point): 7 s (54 k-points) and 7 s (32 k-points) on 4 vCPUs (AMD EPYC).", "HSE06 single point, 4 runs: from 8 s (7 atoms, 54 k-points) to 95 s (42 atoms, 3 k-points, cell with vacuum) on 16 vCPUs (AMD EPYC), summing to 3.5 min.", "Together these used 6.0 vCPU-hours.", "These runs were for 4 cuts of its faces together."]}}